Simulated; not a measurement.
{"formula": "Na2BaMg(PO4)2", "space_group": "P-3m1", "property": "effective masses", "method": {"name": "r²SCAN without spin–orbit coupling or phonons, as the bare bands' conductivity masses, averaged over each edge's carriers at 300 K", "program": "The DFT code and BoltzTraP2 26.3.1", "known_error": "We have no test on bands as narrow as its holes', whose masses depend strongly on the functional, and whose real carriers often hop as small polarons, while in our tests the electrons' masses of 12 semiconductors were 8% off HSE06's."}, "notes": ["A carrier's mass is the harmonic mean over directions.", "The distance to the next band is the least at one k-point, among the states within 0.1 eV of the edge.", "The remaining notes are on the crystal's structure and ground state.", "A measured crystal that otherwise matches it is reported with a distortion to a lower symmetry, which the calculated one lacks.", "The gap in r²SCAN is typically 20 to 30% too narrow, by our tests."], "caution": "The crystal's structure or ground state is in some doubt; see the notes after the results.", "structure": {"cell": {"a": 5.329, "c": 6.941}, "sites": [["Na", "2d", "1/3", "2/3", 0.322], ["Ba", "1a", 0, 0, 0], ["Mg", "1b", 0, 0, 0.5], ["P", "2d", "1/3", "2/3", 0.7593], ["O", "2d", "1/3", "2/3", 0.9793], ["O", "6i", 0.1771, 0.8229, 0.6798]], "relaxed_in": "r²SCAN", "starting_structure": "a calculated one from the Materials Project"}, "values": {"electron_mass_mₑ": 0.48, "electron_masses_by_direction_mₑ": {"in the ab plane": 0.49, "along c": 0.48}, "electron_density_of_states_mass_mₑ": 0.48, "effective_density_of_conduction_states_at_300_K_per_cm3": 8.3e+18, "conduction_bottom_at": "Γ", "distance_to_the_next_conduction_band_eV": 1.58, "hole_mass_mₑ": 4.4, "hole_masses_by_direction_mₑ": {"in the ab plane": 6.8, "along c": 2.6}, "hole_density_of_states_mass_mₑ": 11, "effective_density_of_valence_states_at_300_K_per_cm3": 9.6e+20, "valence_top_at": "K", "distance_to_the_next_valence_band_eV": 0.0}, "ground_state": {"method": "r²SCAN", "program": "dft", "energy_above_hull_meV_per_atom": 5, "magnetic_order": "none"}, "notes_on_the_results": {"notes": ["The remaining notes are on the crystal's structure and ground state.", "The crystal lies 5 meV per atom above another structure of this formula, a measured one (COD 1548211) in space group P-3."]}, "run_times": {"this_property": ["r²SCAN single point with band energies, 2 runs (14 atoms, 72 k-points): 13 s (bands at 50 k-points) and 14 s (bands at 76 k-points) on 4 vCPUs (AMD EPYC).", "r²SCAN single point with band energies, 3 runs (14 atoms, 72 k-points): from 8 s to 17 s (both of those: bands at 320 k-points) on 16 vCPUs (AMD EPYC), summing to 34 s.", "BoltzTraP2, band interpolation and Boltzmann transport (14 atoms, 7 bands, 367 irreducible k-points): 6 s on 4 vCPUs (Intel Xeon).", "Together these used 11 vCPU-minutes."]}}